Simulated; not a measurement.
{"formula": "K2LiAlH6", "space_group": "R-3m", "property": "Seebeck coefficient against doping and temperature", "of": {"carriers": "electrons"}, "method": {"name": "Boltzmann equation at a constant relaxation time, on r²SCAN's bands with spin–orbit coupling", "program": "The DFT code and BoltzTraP2 26.3.1", "known_error": "In our only tests with gaps over 1 eV in r²SCAN, on three oxides and TiCoSb, whose gaps reach 2.2 eV, it fell short of all 14 measured coefficients, typically by a third. Our checks add no k-points between the lines that a note describes, so a value can occasionally be off by several times what they show, above all where many bands cross near an edge, as in a supercell."}, "notes": ["Each mass is that of one parabolic band with as many electrons and the same conductivity or Seebeck coefficient.", "The values without an axis are for grains of all orientations side by side.", "While one sign of carrier conducts, the coefficient depends on how the relaxation time changes with energy, and not on its length. The second set of values has scattering in proportion to the density of states, which in doped crystals missed measurements by more, nearly always falling short, and sometimes had the wrong sign.", "The highest power factor is sought among the dopings of 10¹⁷ to 10²¹ per cm³ that give the coefficient the carriers' own sign, and leave the Fermi level within 0.5 eV of the gap.", "Doping only moves the Fermi level in the static crystal's bands, which is crude at 10²¹ per cm³. Phonon drag and polarons are left out, and whether the crystal can be so doped or so heated isn't calculated.", "The remaining notes are on the crystal's structure and ground state.", "The gap in r²SCAN is typically 20 to 30% too narrow, by our tests."], "caution": "Some of these results are doubtful; see the notes after them.", "values": {"net_doping_per_cm3": [1e+18, 1e+19, 1e+20, 1e+21], "seebeck_coefficient_microvolt_per_K": {"300 K": [-393, -203, -64, null], "600 K": [-483, -288, -117, null], "900 K": [-537, -340, -158, null]}, "seebeck_coefficient_with_scattering_by_density_of_states_microvolt_per_K": {"300 K": [-347, -162, -39, null], "600 K": [-434, -241, -78, null], "900 K": [-485, -289, -111, null]}, "seebeck_coefficient_by_axis_microvolt_per_K": {"a": {"300 K": [-393, -204, -65, null], "600 K": [-485, -290, -120, null], "900 K": [-540, -344, -162, null]}, "c": {"300 K": [-391, -201, -61, null], "600 K": [-478, -283, -109, null], "900 K": [-526, -329, -143, null]}}, "conductivity_over_relaxation_time_1e18_per_ohm_m_s": {"300 K": [0.061, 0.61, 5.8, null], "600 K": [0.059, 0.59, 5.7, null], "900 K": [0.057, 0.57, 5.5, null]}, "conductivity_over_relaxation_time_by_axis_1e18_per_ohm_m_s": {"a": {"300 K": [0.069, 0.69, 6.6, null], "600 K": [0.067, 0.67, 6.5, null], "900 K": [0.066, 0.65, 6.3, null]}, "c": {"300 K": [0.046, 0.45, 4.2, null], "600 K": [0.043, 0.43, 4.0, null], "900 K": [0.04, 0.4, 3.7, null]}}, "fermi_level_above_the_conduction_band_bottom_eV": {"300 K": [-0.05, 0.02, 0.16, null], "600 K": [-0.16, -0.03, 0.15, null], "900 K": [-0.29, -0.11, 0.12, null]}, "conductivity_mass_in_electron_masses": {"300 K": [0.46, 0.46, 0.49, null], "600 K": [0.47, 0.48, 0.5, null], "900 K": [0.49, 0.5, 0.52, null]}, "seebeck_mass_in_electron_masses": {"300 K": [0.46, 0.46, 0.47, null], "600 K": [0.46, 0.46, 0.47, null], "900 K": [0.47, 0.47, 0.47, null]}, "highest_power_factor_over_relaxation_time_1e10_W_per_m_K2_s": {"300 K": 2.8, "600 K": 7.8, "900 K": 14}, "doping_at_that_power_factor_per_cm3": {"300 K": 3e+19, "600 K": 8e+19, "900 K": 1e+20}, "seebeck_coefficient_at_that_power_factor_microvolt_per_K": {"300 K": -134, "600 K": -134, "900 K": -142}, "gap_of_these_bands_eV": 3.26}, "structure": {"cell": {"a": 5.564, "c": 27.142}, "sites": [["K", "6c", 0, 0, 0.127], ["K", "6c", 0, 0, 0.2863], ["Li", "6c", 0, 0, 0.4075], ["Al", "3a", 0, 0, 0], ["Al", "3b", 0, 0, 0.5], ["H", "18h", 0.1445, 0.8555, 0.4608], ["H", "18h", 0.1512, 0.8488, 0.0372]], "relaxed_in": "r²SCAN", "starting_structure": "a calculated one from the Materials Project"}, "ground_state": {"method": "r²SCAN", "program": "dft", "energy_above_hull_meV_per_atom": 0, "magnetic_order": "none"}, "notes_on_the_results": {"notes": ["The bands have a gap of 3.26 eV, against a gap of 3.26 eV without spin–orbit coupling.", "Within 0.3 eV of their bottom, the conduction bands have minima at Γ (one valley).", "The sums count the calculated bands' states within 1.2 eV of the band edges, with BoltzTraP2's limit on the Fermi function's argument (fd._FD_XMAX) set to 60. For the second set, our script finds the mean squared velocity at each energy in bins of 0.005 meV, on up to eight randomly shifted k-meshes.", "BoltzTraP2 interpolated the bands from 335 k-points that symmetry leaves distinct, and misses further points near the edges by about 1 meV. The crystal's lattice planes lie up to 9.0 Å apart, so each k-point near a band edge was put on a line of 16 across the zone, at right angles to those planes. As a check, the sums were repeated with lines of half as many, and with a Fourier series that is smoother from one line to the next, each time with other random shifts. That changes the given tables of Seebeck coefficients and conductivities by 1% or less, with a coefficient's size taken as at least 86 μV/K and at most 500.", "A null Seebeck coefficient at one doping is where the Fermi level would lie over 0.5 eV beyond the gap, which wasn't calculated."]}, "run_times": {"this_property": ["r²SCAN+SOC single point with band energies, 3 runs (20 atoms, 32 k-points): from 5 s (bands at 8 k-points) to 19 s (bands at 119 k-points) on 16 vCPUs (Intel Xeon), summing to 34 s.", "r²SCAN+SOC single point with band energies (20 atoms, 32 k-points, bands at 226 k-points): 24 s on 16 vCPUs (Intel Xeon).", "BoltzTraP2, band interpolation and Boltzmann transport, 3 runs (20 atoms, 6 bands): from 17 s to 17 s (both of those: 335 irreducible k-points) on 4 vCPUs (AMD EPYC), summing to 51 s.", "BoltzTraP2, band interpolation and search for valleys (20 atoms, 6 bands, 115 irreducible k-points): 3 s on 4 vCPUs (AMD EPYC).", "Together these used 19 vCPU-minutes."]}}